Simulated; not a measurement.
{"formula": "TaNbS4", "space_group": "Pm", "property": "effective masses", "method": {"name": "r²SCAN+rVV10 without spin–orbit coupling or phonons, as the bare bands' conductivity masses, averaged over each edge's carriers at 300 K", "program": "The DFT code and BoltzTraP2 26.3.1", "known_error": "We have no test on magnets, whose masses depend strongly on the functional."}, "notes": ["The layers lie in the ab plane.", "A carrier's mass is the harmonic mean over directions.", "The distance to the next band is the least at one k-point, among the states within 0.1 eV of the edge.", "Spin–orbit coupling on its heavy atoms can change the masses markedly.", "The moments are held in their order, which a real crystal may have lost at 300 K. Another order, even of nearly the same energy, can halve or double a heavy mass.", "The remaining notes are on the crystal's structure and ground state.", "r²SCAN+rVV10 can choose the wrong magnetic order, or give one to a crystal that really has none."], "caution": "Some of these results are doubtful; see the notes after them.", "structure": {"cell": {"a": 5.774, "b": 3.332, "c": 6.441, "beta": 107.4}, "sites": [["Ta", "1a", 0, 0, 0], ["Nb", "1b", 0.5038, 0.5, 0], ["S", "1a", 0.587, 0, 0.7445], ["S", "1a", 0.7573, 0, 0.2547], ["S", "1b", 0.0841, 0.5, 0.7475], ["S", "1b", 0.2524, 0.5, 0.2518]], "relaxed_in": "r²SCAN+rVV10", "starting_structure": "a calculated one, made by putting other elements into a structure from the Materials Project or the Crystallography Open Database and relaxing it with the learned potential PET-OMat"}, "values": {"electron_mass_mₑ": 2.4, "electron_masses_by_direction_mₑ": {"along b": 1.2, "at 6° from a": 2.5, "at 6° from the normal to the ab plane": 33}, "electron_mass_within_layers_mₑ": 1.6, "electron_density_of_states_mass_mₑ": 6.3, "effective_density_of_conduction_states_at_300_K_per_cm3": 4e+20, "distance_to_the_next_conduction_band_of_its_spin_eV": 0.06, "hole_mass_mₑ": 2.3, "hole_masses_by_direction_mₑ": {"at 3° from a": 1.8, "along b": 1.9, "at 3° from the normal to the ab plane": 5.4}, "hole_mass_within_layers_mₑ": 1.8, "hole_density_of_states_mass_mₑ": 4.2, "effective_density_of_valence_states_at_300_K_per_cm3": 2.2e+20, "distance_to_the_next_valence_band_of_its_spin_eV": 0.23}, "ground_state": {"method": "r²SCAN+rVV10", "program": "dft", "energy_above_hull_meV_per_atom": 0, "magnetic_order": "antiferromagnetic"}, "notes_on_the_results": {"notes": ["The gap of these bands, 0.20 eV, is well under HSE06's, 0.61, but HSE06 can overstate the gaps of such compounds, so either may be the nearer.", "The real crystal may be a metal, without these band edges.", "The magnetic cell is twice as large as the crystal's primitive cell. That folds the bands, so the next band can be the same one, brought from another wavevector.", "The remaining notes are on the crystal's structure and ground state.", "Calculated moments can open a gap as narrow as this crystal's in one that is really a metal, as r²SCAN's do in TaSe₂, though a real gap may also be wider."]}, "run_times": {"this_property": ["r²SCAN+rVV10 single point with band energies, 6 runs (12 atoms, 384 k-points, spin-polarised): from 24 s (bands at 2 k-points) to 66 s (bands at 290 k-points) on 16 vCPUs (AMD EPYC), summing to 4.5 min.", "BoltzTraP2, band interpolation and Boltzmann transport (12 atoms, 10 bands, 575 irreducible k-points): 8 s on 4 vCPUs (Intel Xeon).", "Together these used 73 vCPU-minutes."]}}